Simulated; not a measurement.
{"formula": "EuNiIn4", "space_group": "Cmcm", "property": "magnetic ground state among collinear orders", "method": {"name": "r²SCAN", "program": "dft", "known_error": "On compounds whose moments are Eu's in our tests, it told rightly whether a magnet has a net moment or is an antiferromagnet in 40 of 65, gave a net moment to 25 of the 51 antiferromagnets, and gave moments to all 6 that have no magnetic order. Its competing phases and elements may have used one too. Put on one zero, their energies agreed within 0.13 meV per atom in nine of ten, but about one magnetic run in fifty ended in another state."}, "notes": ["The moments are spins alone, and a site's is that within a sphere whose radius is about 0.4 of its atom's shortest bond.", "r²SCAN puts Eu's filled 4f levels too high, which narrows the gap of a compound of divalent Eu or closes it, and its volume can be 5% too small.", "r²SCAN can choose the wrong magnetic order in a metal."], "caution": "Some of these results are doubtful; see the notes after them.", "values": {"magnetic_order": "antiferromagnetic", "kind_of_order_is_decided_in_this_method": true, "net_moment_μB_per_formula_unit": 0.0, "site_moments_μB": {"Eu": [6.85, -6.85]}, "list_of_orders": [{"order": "the ground state's order (spins opposed in all of the Eu–Eu pairs at 4.48 Å, half at 5.42 Å and half at 6.11 Å)", "energy_meV_per_magnetic_atom": -16.2}, {"order": "spins opposed in all of the Eu–Eu pairs at 4.48 Å, none at 5.42 Å and half at 6.11 Å", "energy_meV_per_magnetic_atom": -10.9}, {"order": "spins opposed in none of the Eu–Eu pairs at 4.48 Å, all at 5.42 Å and all at 6.11 Å", "energy_meV_per_magnetic_atom": -9.0}, {"order": "spins opposed in all of the Eu–Eu pairs at 4.48 Å, all at 5.42 Å and half at 6.11 Å", "energy_meV_per_magnetic_atom": -7.8}, {"order": "parallel spins", "energy_meV_per_magnetic_atom": 0}]}, "structure": {"cell": {"a": 4.48, "b": 16.996, "c": 7.152}, "sites": [["Eu", "4c", 0, 0.3802, 0.25], ["Ni", "4c", 0, 0.7238, 0.25], ["In", "4a", 0, 0, 0], ["In", "4c", 0, 0.5748, 0.25], ["In", "8f", 0, 0.1893, 0.0466]], "relaxed_in": "r²SCAN", "starting_structure": "a calculated one from the Materials Project"}, "measured": ["The measured magnetic order of its Eu atoms is antiferromagnetic, at low temperature (quoted by Carnicom et al., arXiv:1705.04634, 2017).", "A real order can be non-collinear, or repeat over a longer distance than any of the few arrangements that are calculated."], "ground_state": {"method": "r²SCAN", "program": "dft", "energy_above_hull_meV_per_atom": 0}, "notes_on_the_results": {"notes": ["By their coarse meshes of k-points, the list's energies can be several meV off.", "Spins are opposed in all of the Eu–Eu pairs at 4.48 Å and in half at 5.42 Å. The spins form (111) layers 1.0 to 2.7 Å apart, two up and two down.", "This is the lowest state found from eight collinear starts. The list's distances and energies, per Eu, are from rougher runs with fewer k-points, on the structure relaxed from parallel spins. With the full k-points, and relaxed only where that promised a gain, this state lies 15.4 meV per Eu below parallel spins. Relaxing this order promised next to no gain, so its structure is the one to which the parallel start relaxed. The list leaves out further states, from −7.4 up."]}}